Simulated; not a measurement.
{"material": "amorphous Ta₅₁Nb₄₀Bi₉ oxide", "family": "optical oxide films and glasses", "design": {"base": "Ta", "second": "Nb", "second_percent": 40, "third": "Bi", "third_percent": 9, "fourth": null, "fourth_percent": 0}, "nominal_atomic_percent": {"Bi": 2.64, "Nb": 11.73, "O": 70.67, "Ta": 14.96}, "method": "One cell of this glass, which learned potentials quenched from the melt and DFT then relaxed. One cell's values scatter about the glass's. Springs kept the hot anions from pairing. So fast a quench leaves more disorder than a real glass has, and the composition may really crystallise or unmix. VASP then calculated the cells in r²SCAN+rVV10 at one k-point, without spin. A cell counts as relaxed if no force is over 0.15 eV/Å. A learned potential proposes how the ions follow a strain or a field, and directions in which it slides are pinned. That can leave one cell's modulus a fifth too high. The moduli are Voigt's averages, an upper bound. Neighbours are counted within 1.32 times the cation's usual distance to its three nearest anions, and their means are over the cations. The mean bond length averages each kind of bond's median. The formation energy is from the elements' crystals and molecules, whose runs had their own cutoff and k-meshes, with no correction. The electrons' responses are plain r²SCAN's. The spectrum is of independent electrons on a finer mesh, with the empty bands raised by HSE06's shift. Tauc's line is fitted where α is 30,000 to 200,000 per cm, and no gap is given where it ends well below the cells' lowest transitions. The index is at 633 nm, from ε∞ in a finite field, with that spectrum's dispersion.", "check_against_measurements": {"summary": "Against measurements on dense films and bulk glasses of oxides and oxynitrides, this method's mean error, and its root-mean-square error in a change, were: density 1% low and 5% (45 cases); Young's modulus 18% low and 21% (29 cases); index 1% high and 3% (34 cases); dielectric constant κ 3% low and 37% (76 cases); Tauc gap 13% low and 23% (31 cases, and 1 with no value). Over amorphous materials of all sorts, they were 1% high and 2% for 50 bond lengths, and 1% high and 13% for 53 coordination numbers. No formation energy or thermal conductivity was compared.", "properties": {"density": {"bar": "met", "least_change_taken_as_resolved": "12%"}, "Young's modulus": {"bar": "missed, with an error in a change of 21% (23% among films), against a bar of 11% and 64% for predicting no change", "least_change_taken_as_resolved": "26%"}, "refractive index": {"bar": "missed, with an error in a change of 4.1% among films, against a bar of 3.5% and 19% for predicting no change", "least_change_taken_as_resolved": "7%"}, "dielectric constant κ": {"bar": "missed, with an error in a change of 37% (45% among films), against a bar of 15% and 90% for predicting no change", "least_change_taken_as_resolved": "57%"}, "Tauc gap": {"bar": "missed, with an error in a change of 23%, against a bar of 9% and 39% for predicting no change", "least_change_taken_as_resolved": "26%"}, "mean bond length": {"bar": "missed, with an error in a change of 2.7% among films, against a bar of 2% and 22% for predicting no change", "least_change_taken_as_resolved": "4%"}, "mean coordination number": {"bar": "missed, with an error in a change of 13% (15% among films), against a bar of 10% and 69% for predicting no change", "least_change_taken_as_resolved": "17%"}}}, "atoms_in_the_cell": {"Bi": 2, "Nb": 12, "O": 73, "Ta": 16}, "density_g_per_cm3": 5.929, "youngs_modulus_gpa": 64.097, "mean_coordination": 5.267, "mean_bond_length_angstrom": 1.946, "formation_energy_ev_per_atom": -2.864, "static_dielectric_constant": 20.95, "refractive_index": 2.084, "tauc_gap_ev": 4.416, "bulk_modulus_gpa": 55.095, "shear_modulus_gpa": 24.538, "electronic_dielectric_constant": 4.142, "hse06_gap_between_levels_at_gamma_ev": 4.304, "failures": [], "structure_from_the_learned_potential": {"cubic_cell_side_angstrom": 11.669, "positions_angstrom": {"Bi": [[2.909, 7.686, 4.513], [7.753, 1.436, 7.76]], "Nb": [[8.955, 4.848, 1.55], [5.029, 11.312, 6.09], [8.246, 8.444, 4.679], [1.48, 11.514, 11.583], [10.813, 6.755, 10.326], [5.654, 5.014, 7.125], [3.247, 4.847, 1.881], [2.742, 7.343, 9.543], [4.499, 4.216, 10.403], [6.823, 1.715, 2.325], [0.536, 10.203, 5.587], [0.071, 1.226, 8.205]], "O": [[11.252, 9.41, 7.015], [0.129, 2.418, 9.717], [5.42, 0.347, 2.258], [9.258, 6.302, 9.28], [0.721, 9.726, 0.403], [6.213, 7.718, 11.621], [7.451, 8.384, 6.366], [1.026, 6.711, 4.298], [6.793, 6.341, 8.305], [4.58, 7.995, 9.144], [0.592, 3.008, 3.917], [11.457, 9.122, 4.304], [6.795, 9.074, 9.092], [6.36, 4.6, 10.376], [7.946, 0.992, 3.613], [5.553, 4.148, 5.501], [4.929, 9.467, 6.768], [0.721, 1.221, 0.922], [9.654, 1.521, 11.194], [0.201, 7.957, 1.96], [4.363, 10.557, 4.346], [0.996, 11.335, 7.533], [2.442, 0.463, 10.174], [11.014, 8.371, 9.365], [5.016, 6.746, 6.562], [10.289, 5.632, 2.747], [7.269, 4.037, 7.72], [2.919, 11.177, 1.128], [8.531, 10.221, 4.315], [5.612, 2.988, 2.898], [8.128, 0.08, 9.357], [10.704, 3.643, 0.98], [9.131, 3.409, 9.173], [9.669, 7.231, 4.967], [3.015, 1.886, 3.624], [6.728, 11.423, 6.693], [2.291, 6.447, 1.595], [9.516, 10.221, 11.597], [3.416, 5.702, 10.479], [2.106, 9.166, 5.688], [4.792, 6.342, 2.121], [4.696, 10.857, 10.056], [1.207, 7.281, 10.922], [3.531, 8.601, 11.538], [2.112, 6.634, 8.114], [6.864, 10.407, 11.439], [7.638, 6.144, 1.693], [5.935, 1.551, 8.98], [10.051, 0.949, 7.816], [1.759, 3.715, 1.579], [9.43, 8.34, 2.61], [3.102, 2.898, 5.93], [4.414, 4.018, 0.644], [3.9, 0.389, 7.459], [0.043, 11.263, 9.942], [10.431, 1.612, 2.819], [11.346, 4.953, 10.382], [1.615, 0.129, 5.0], [10.047, 7.401, 0.184], [3.499, 4.565, 3.656], [5.28, 1.32, 5.14], [4.47, 4.411, 8.332], [7.318, 1.255, 0.584], [5.408, 9.254, 1.95], [10.477, 10.726, 2.321], [0.63, 2.255, 6.747], [2.052, 9.213, 9.156], [10.715, 0.025, 5.183], [6.844, 7.804, 3.65], [8.826, 4.622, 11.299], [8.15, 3.389, 2.212], [3.772, 2.534, 10.084], [2.772, 8.958, 2.629]], "Ta": [[10.424, 9.143, 1.238], [9.691, 0.076, 3.696], [8.358, 0.005, 11.142], [10.347, 3.221, 10.631], [2.037, 8.196, 0.896], [11.049, 7.206, 3.6], [0.204, 2.651, 2.071], [0.385, 9.823, 8.741], [5.952, 8.122, 7.591], [4.267, 0.817, 9.267], [6.182, 7.406, 1.832], [7.907, 4.97, 9.316], [5.668, 9.236, 10.562], [4.413, 2.881, 4.466], [1.664, 1.991, 5.104], [4.241, 10.569, 2.482]]}}, "structure_relaxed_by_dft": {"cubic_cell_side_angstrom": 11.615, "positions_angstrom": {"Bi": [[2.989, 7.672, 4.495], [7.729, 1.46, 7.731]], "Nb": [[8.97, 4.85, 1.558], [4.996, 11.254, 6.048], [8.244, 8.394, 4.652], [1.451, 11.477, 11.508], [10.748, 6.678, 10.293], [5.601, 4.986, 7.074], [3.258, 4.848, 1.865], [2.688, 7.288, 9.482], [4.457, 4.194, 10.342], [6.816, 1.742, 2.284], [0.571, 10.174, 5.586], [0.121, 1.216, 8.222]], "O": [[11.174, 9.349, 6.973], [0.155, 2.397, 9.736], [5.391, 0.381, 2.225], [9.215, 6.257, 9.197], [0.688, 9.692, 0.4], [6.237, 7.669, 11.542], [7.409, 8.337, 6.329], [1.088, 6.663, 4.344], [6.728, 6.307, 8.249], [4.522, 7.934, 9.097], [0.566, 3.031, 3.948], [11.449, 9.072, 4.284], [6.707, 9.049, 9.046], [6.318, 4.577, 10.352], [7.906, 0.973, 3.573], [5.574, 4.116, 5.445], [4.859, 9.418, 6.732], [0.737, 1.229, 0.939], [9.606, 1.479, 11.16], [0.21, 7.906, 1.967], [4.392, 10.458, 4.298], [0.995, 11.248, 7.505], [2.353, 0.473, 10.045], [10.912, 8.32, 9.367], [4.948, 6.712, 6.508], [10.308, 5.591, 2.757], [7.212, 4.008, 7.678], [2.908, 11.128, 1.047], [8.542, 10.176, 4.347], [5.59, 3.017, 2.84], [8.131, 0.036, 9.282], [10.674, 3.632, 0.961], [9.044, 3.343, 9.146], [9.651, 7.167, 4.981], [2.981, 1.899, 3.571], [6.683, 11.367, 6.666], [2.292, 6.448, 1.619], [9.419, 10.098, 11.548], [3.359, 5.67, 10.451], [2.127, 9.125, 5.696], [4.787, 6.323, 2.096], [4.607, 10.802, 10.005], [1.173, 7.244, 10.897], [3.528, 8.553, 11.469], [2.043, 6.594, 8.05], [6.766, 10.384, 11.373], [7.644, 6.132, 1.715], [5.92, 1.552, 8.986], [10.049, 0.999, 7.792], [1.753, 3.738, 1.573], [9.371, 8.291, 2.642], [3.12, 2.935, 5.89], [4.399, 3.975, 0.637], [3.871, 0.44, 7.396], [11.593, 11.217, 9.906], [10.384, 1.625, 2.794], [11.313, 4.904, 10.277], [1.695, 0.131, 5.023], [9.987, 7.294, 0.23], [3.491, 4.581, 3.647], [5.257, 1.298, 5.066], [4.408, 4.377, 8.283], [7.276, 1.265, 0.544], [5.4, 9.234, 1.876], [10.424, 10.665, 2.303], [0.717, 2.254, 6.787], [1.991, 9.161, 9.147], [10.737, 0.055, 5.144], [6.794, 7.813, 3.643], [8.807, 4.629, 11.24], [8.144, 3.39, 2.21], [3.699, 2.517, 10.054], [2.758, 8.953, 2.605]], "Ta": [[10.366, 9.064, 1.243], [9.667, 0.087, 3.673], [8.288, 11.573, 11.077], [10.279, 3.173, 10.607], [2.013, 8.175, 0.895], [11.063, 7.17, 3.649], [0.231, 2.669, 2.091], [0.319, 9.761, 8.713], [5.92, 8.091, 7.543], [4.224, 0.829, 9.217], [6.188, 7.385, 1.817], [7.858, 4.941, 9.276], [5.558, 9.166, 10.527], [4.414, 2.875, 4.413], [1.67, 2.005, 5.109], [4.231, 10.542, 2.436]]}}, "run_times": ["melt and quench on the learned potential PET-MAD-S 1.6 (with VASP's single points, to correct its pressure), 6 runs (102 to 103 atoms): 4,488 to 7,543 s each on 4 vCPUs (AMD EPYC, Intel Xeon).", "r²SCAN+rVV10 relaxation in VASP, 6 runs (102 to 103 atoms): 496 to 1,400 s each on 16 vCPUs (AMD EPYC, Intel Xeon).", "r²SCAN response to a field in VASP, 4 runs (102 to 103 atoms): 3,096 to 4,299 s each on 16 vCPUs (AMD EPYC).", "r²SCAN response to a field in VASP (again, by damped steps, as the Born charges had missed their sum rule) (102 atoms): 2,459 s on 16 vCPUs (Intel Xeon).", "r²SCAN+rVV10 force constants in VASP, 4 runs (102 to 103 atoms): 548 to 1,345 s each on 16 vCPUs (AMD EPYC, Intel Xeon).", "r²SCAN+rVV10 elastic constants in VASP, 6 runs (102 to 103 atoms): 1,504 to 2,594 s each on 16 vCPUs (AMD EPYC, Intel Xeon).", "HSE06 levels in VASP, 4 runs (102 to 103 atoms): 269 to 387 s each on 16 vCPUs (AMD EPYC, Intel Xeon).", "r²SCAN optical spectrum in VASP, 4 runs (102 to 103 atoms): 735 to 1,758 s each on 16 vCPUs (AMD EPYC, Intel Xeon)."]}